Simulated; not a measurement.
{"formula": "Sc2Rh3Al", "space_group": "Cmmm", "property": "plasma frequency and Fermi velocity", "method": {"name": "r²SCAN", "program": "The DFT code and BoltzTraP2 26.3.1", "known_error": "In our tests on 28 metals, its plasma frequencies missed the measured ones by 13% in the median and were mostly too high, most of all in the magnets Fe and FeSn, at 1.7 and 2.6 times the measured."}, "notes": ["BoltzTraP2 interpolated the bands from 6591 irreducible k-points. The sums over the Fermi surface are at 300 K, without spin–orbit coupling. The plasma frequency is Drude's, unscreened. All electrons are taken to have one mean free path λ, which isn't calculated. Correlations that make electrons heavier are left out."], "values": {"plasma_frequency_eV": 2.29, "rms_fermi_velocity_1e5_m_per_s": 4.4, "resistivity_times_mean_free_path_1e-16_ohm_m2": 45.4, "lowest_plasma_frequency_eV": 2.22, "highest_plasma_frequency_eV": 2.36, "resistivity_times_mean_free_path_along_best_axis_1e-16_ohm_m2": 43.5, "resistivity_times_mean_free_path_along_worst_axis_1e-16_ohm_m2": 48.5}, "structure": {"cell": {"a": 4.398, "b": 13.21, "c": 3.176}, "sites": [["Sc", "4i", 0, 0.3372, 0], ["Rh", "2c", 0.5, 0, 0.5], ["Rh", "4j", 0, 0.1609, 0.5], ["Al", "2a", 0, 0, 0]], "relaxed_in": "r²SCAN", "starting_structure": "a calculated one from the Alexandria database"}, "ground_state": {"method": "r²SCAN", "program": "dft", "energy_above_hull_meV_per_atom": 32, "magnetic_order": "none"}, "notes_on_the_results": {"notes": ["The plasma frequency is 2.36 eV along b, 2.29 along c and 2.22 along a, with a root mean square of 2.29. On their own k-mesh, these sums have 0.16 states per eV and atom at the Fermi level.", "The resistivity times λ is 43.5 × 10⁻¹⁶ Ω m² along b, 44.5 along c and 48.5 along a, with a harmonic mean of 45.4."]}, "run_times": {"this_property": ["r²SCAN single point with band energies, 5 runs (6 atoms, 480 k-points): from 14 s (bands at 149 k-points) to 21 s (bands at 320 k-points) on 4 vCPUs (AMD EPYC), summing to 91 s.", "r²SCAN single point with band energies, 8 runs (6 atoms, 480 k-points): from 8 s (bands at 360 k-points) to 16 s (bands at 1,648 k-points) on 16 vCPUs (AMD EPYC), summing to 1.7 min.", "BoltzTraP2, band interpolation and Boltzmann transport, 4 runs (6 atoms, 5 bands): from 6 s (360 irreducible k-points) to 44 s (2,356 irreducible k-points) on 4 vCPUs (AMD EPYC), summing to 68 s.", "BoltzTraP2, band interpolation and Boltzmann transport (6 atoms, 5 bands, 6,591 irreducible k-points): 2.7 min on 32 vCPUs (AMD EPYC).", "Together these used 2.1 vCPU-hours."]}}